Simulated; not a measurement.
{"formula": "Mn2Pd5Pt2", "space_group": "P-1", "property": "electric field gradients and quadrupole couplings", "method": {"name": "r²SCAN", "program": "our DFT code", "known_error": "These runs use our DFT code's usual PAW data, as the ground state did."}, "notes": ["The gradients are for atoms at rest. Vzz is the tensor's principal value of largest size. A coupling is the size of eQVzz/h, for the isotope's tabulated quadrupole moment Q (Stone, IAEA, INDC(NDS)-0833, 2021). A site's number counts its element's sites in the structure's order.", "Spin–orbit coupling is left out, which can move the gradients at and beside Pt. In our tests it moved some heavy elements' by next to nothing, and Bi's in Bi₂Se₃ by over half.", "We haven't compared a gradient at Pt with measurement, so the known error doesn't cover it.", "The gradients are those of the magnetic state, whose order, uneven filling of the orbitals or slight distortion can give a site a gradient or an asymmetry that the structure's symmetry forbids. Where it makes a site's atoms differ, the largest is given. An NQR line leaves out the hyperfine field of that order, which would split it.", "The remaining notes are on the crystal's structure and ground state.", "r²SCAN can give a metal moments that are too large, or that the real one lacks, and can choose the wrong order."], "caution": "Some of these results are doubtful; see the notes after them.", "structure": {"cell": {"a": 4.771, "b": 4.823, "c": 6.137, "alpha": 83.43, "beta": 75.33, "gamma": 80.13}, "sites": [["Mn", "2i", 0.1238, 0.215, 0.5588], ["Pd", "1a", 0, 0, 0], ["Pd", "2i", 0.2228, 0.4489, 0.1154], ["Pd", "2i", 0.4392, 0.8942, 0.2265], ["Pt", "2i", 0.3202, 0.6658, 0.6615]], "relaxed_in": "r²SCAN", "starting_structure": "a calculated one from the Alexandria database"}, "values": {"sites": {"Mn": {"Vzz_1e21_V_per_m2": -0.48, "asymmetry": 0.99, "isotope": "55Mn", "quadrupole_coupling_size_MHz": 3.83, "highest_NQR_line_MHz": 1.01}, "Pd1": {"Vzz_1e21_V_per_m2": 1.99, "asymmetry": 0.43, "isotope": "105Pd", "quadrupole_coupling_size_MHz": 31.7, "highest_NQR_line_MHz": 9.2}, "Pd2": {"Vzz_1e21_V_per_m2": 1.46, "asymmetry": 0.12, "isotope": "105Pd", "quadrupole_coupling_size_MHz": 23.3, "highest_NQR_line_MHz": 6.96}, "Pd3": {"Vzz_1e21_V_per_m2": -1.59, "asymmetry": 0.84, "isotope": "105Pd", "quadrupole_coupling_size_MHz": 25.4, "highest_NQR_line_MHz": 6.89}, "Pt": {"Vzz_1e21_V_per_m2": -3.06, "asymmetry": 0.41, "Vzz_axis": "at 83° to its shortest bond (to Mn)"}}}, "ground_state": {"method": "r²SCAN", "program": "our DFT code", "energy_above_hull_meV_per_atom": 30, "magnetic_order": "antiferromagnetic"}, "notes_on_the_results": {"notes": ["By Löwdin's projections in our DFT code, Pt's d orbitals hold 9.10 electrons, and dxy + dx²−y² − (dxz + dyz)/2 − dz² is +0.04, with z along the axis of Vzz. These counts move charge from anions to cations, so they compare only between sites with like neighbours, and to about 0.03 electron. A positive imbalance makes Vzz more positive, but uneven p orbitals, which aren't counted, often outweigh it.", "The gradient at Pd1, Pd2, Pd3 and Pt is what is left of large parts that cancel. In our repeats of gradients over 0.3 × 10²¹ V/m² that passed our other checks, our DFT code's and VASP's sizes differed by over a quarter at 3 of 36 sites of Pd.", "At Mn, Pd1, Pd2 and Pd3, a coarser mesh of k-points may change the gradient by up to a quarter, or by 0.04 × 10²¹ V/m² where it is small.", "Where the asymmetry is near 1, Vzz's sign and axis say little."]}, "run_times": {"this_property": ["Our DFT code, r²SCAN single point with electric field gradients (18 atoms, 756 k-points, spin-polarised): 5.6 min on 60 vCPUs (Intel Xeon).", "Our DFT code, r²SCAN single point with electric field gradients on a coarser k-mesh as a check (18 atoms, 336 k-points, spin-polarised): 4.0 min on 16 vCPUs (Intel Xeon).", "Our DFT code, r²SCAN single point (18 atoms, 336 k-points, spin-polarised): 2.1 min on 16 vCPUs (AMD EPYC).", "Together these used 7.2 vCPU-hours."]}}